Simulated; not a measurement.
{"formula": "SrAu2F8", "space_group": "I422", "property": "Seebeck coefficient against doping and temperature", "of": {"carriers": "holes"}, "method": {"name": "Boltzmann equation at a constant relaxation time, on HSE06's bands with spin–orbit coupling, as our own script fitted them to its levels and r²SCAN's", "program": "The DFT code and BoltzTraP2 26.3.1", "known_error": "In our only tests with gaps over 1 eV in r²SCAN, on three oxides and TiCoSb, whose gaps reach 2.2 eV, it fell short of all 14 measured coefficients, typically by a third."}, "notes": ["BoltzTraP2 interpolated the bands from 86 k-points that symmetry leaves distinct, and misses further points near the edges by about 1 meV.", "Each mass is that of one parabolic band with as many holes and the same conductivity or Seebeck coefficient.", "The values without an axis are for grains of all orientations side by side.", "While one sign of carrier conducts, the coefficient depends on how the relaxation time changes with energy, and not on its length. The second set of values has scattering in proportion to the density of states, which in doped crystals missed measurements by more, nearly always falling short, and sometimes had the wrong sign.", "Doping only moves the Fermi level in the static crystal's bands, which is crude at 10²¹ per cm³. Phonon drag and polarons are left out, and whether the crystal can be so doped or so heated isn't calculated.", "The remaining notes are on the crystal's structure and ground state.", "In our tests on compounds of Rh, Ir, Pd, Pt or Au with oxygen or a halogen, the gap in r²SCAN was typically 30 to 50% narrower than HSE06's, which may itself be too wide."], "caution": "Some of these results are doubtful; see the notes after them.", "structure": {"cell": {"a": 5.729, "c": 11.086}, "sites": [["Sr", "2a", 0, 0, 0], ["Au", "4d", 0, 0.5, 0.25], ["F", "16k", 0.164, 0.3244, 0.8726]], "relaxed_in": "r²SCAN", "starting_structure": "a calculated one, made by putting other elements into a structure from the Materials Project or the Crystallography Open Database and relaxing it with the learned potential PET-OMat"}, "values": {"net_doping_per_cm3": [1e+18, 1e+19, 1e+20, 1e+21], "seebeck_coefficient_microvolt_per_K": {"300 K": [791, 592, 396, 210], "600 K": [855, 656, 458, 260], "900 K": [870, 671, 473, 272]}, "seebeck_coefficient_with_scattering_by_density_of_states_microvolt_per_K": {"300 K": [694, 496, 303, 149], "600 K": [825, 626, 429, 240], "900 K": [858, 660, 461, 264]}, "seebeck_coefficient_by_axis_microvolt_per_K": {"a": {"300 K": [801, 603, 406, 221], "600 K": [862, 663, 465, 266], "900 K": [874, 675, 477, 276]}, "c": {"300 K": [735, 536, 338, 144], "600 K": [792, 594, 396, 196], "900 K": [819, 620, 422, 222]}}, "conductivity_over_relaxation_time_1e18_per_ohm_m_s": {"300 K": [0.0051, 0.051, 0.51, 4.7], "600 K": [0.0041, 0.041, 0.41, 3.9], "900 K": [0.0034, 0.034, 0.34, 3.3]}, "conductivity_over_relaxation_time_by_axis_1e18_per_ohm_m_s": {"a": {"300 K": [0.0065, 0.065, 0.64, 6.1], "600 K": [0.0055, 0.055, 0.55, 5.4], "900 K": [0.0047, 0.047, 0.47, 4.6]}, "c": {"300 K": [0.0025, 0.025, 0.24, 1.9], "600 K": [0.0012, 0.012, 0.12, 1.0], "900 K": [0.00075, 0.0075, 0.074, 0.68]}}, "fermi_level_below_the_valence_band_top_eV": {"300 K": [-0.16, -0.1, -0.04, 0.02], "600 K": [-0.4, -0.28, -0.16, -0.03], "900 K": [-0.64, -0.46, -0.28, -0.1]}, "conductivity_mass_in_electron_masses": {"300 K": [5.5, 5.5, 5.5, 6.0], "600 K": [6.9, 6.9, 7.0, 7.1], "900 K": [8.3, 8.3, 8.3, 8.5]}, "seebeck_mass_in_electron_masses": {"300 K": [10, 10, 10, 10], "600 K": [8.2, 8.2, 8.2, 7.9], "900 K": [6.1, 6.1, 6.1, 5.9]}, "highest_power_factor_over_relaxation_time_1e10_W_per_m_K2_s": {"300 K": 21, "600 K": 27, "900 K": 25}, "doping_at_that_power_factor_per_cm3": {"300 K": 1e+21, "600 K": 1e+21, "900 K": 1e+21}, "seebeck_coefficient_at_that_power_factor_microvolt_per_K": {"300 K": 210, "600 K": 260, "900 K": 272}, "gap_of_these_bands_eV": 4.32}, "ground_state": {"method": "r²SCAN", "program": "dft", "energy_above_hull_meV_per_atom": 7, "magnetic_order": "none"}, "notes_on_the_results": {"notes": ["The holes are so heavy that they may hop rather than move in bands, which the calculation assumes.", "The bands are r²SCAN's, corrected by a fit to HSE06's own levels at 36 k-points. Near the edges the fit misses a point that is left out of it by about 4 meV, on average.", "The bands have a gap of 4.32 eV, against a gap of 2.66 eV in r²SCAN with spin–orbit coupling.", "Within 0.3 eV of their top, the valence bands have maxima at the zone-boundary point k = (0, 0, 1) (one valley), at the zone-boundary point k = (0.5, 0.5, 0) (2 valleys, 0.02 eV lower), at Γ (one valley, in one spin–orbit branch, 0.05 eV lower), at Γ (one valley, in one spin–orbit branch, 0.09 eV lower) and further off at other points. Here k is in the reciprocal axes of the conventional cell. Valleys with a barrier of under 15 meV between them count as one. Where the coupling parts the spins, a valley that is named for a point may lie beside it.", "The highest power factor is sought among the dopings of 10¹⁷ to 10²¹ per cm³ that give the coefficient the carriers' own sign, and leave the Fermi level within 0.5 eV of the gap. At 300, 600 and 900 K it is still rising at one of those limits.", "The remaining notes are on the crystal's structure and ground state.", "The crystal lies 7 meV per atom above another structure of this formula, one built by analogy with a form of BaAu₂F₈, in space group I-4."]}, "run_times": {"this_property": ["r²SCAN+SOC single point with band energies, 3 runs (11 atoms, 75 k-points): from 10 s (bands at 27 k-points) to 18 s (bands at 59 k-points) on 16 vCPUs (AMD EPYC), summing to 45 s.", "r²SCAN+SOC single point with band energies (11 atoms, 75 k-points, bands at 6 k-points): 23 s on 4 vCPUs (AMD EPYC).", "Gaussian-process model of a hybrid's correction to the bands, 3 runs: 1 to 2 s each on 4 vCPUs (AMD EPYC), summing to 4 s.", "HSE06+SOC single point with band energies, 2 runs (11 atoms, 3×3×3 k-mesh, light settings): 72 s (bands at 12 k-points) and 96 s (bands at 18 k-points) on 16 vCPUs (AMD EPYC).", "BoltzTraP2, band interpolation and Boltzmann transport (11 atoms, 16 bands, 86 irreducible k-points): 7 s on 4 vCPUs (AMD EPYC).", "BoltzTraP2, band interpolation and search for valleys (11 atoms, 16 bands, 86 irreducible k-points): 3 s on 4 vCPUs (AMD EPYC).", "Together these used 59 vCPU-minutes."]}}